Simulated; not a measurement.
{"formula": "Ba4MgZn", "space_group": "P4/mmm", "property": "magnetic ground state among collinear orders", "method": {"name": "r²SCAN", "program": "dft", "known_error": "On metals with no moment on V to Ni or in an f shell in our tests, it told rightly whether a magnet has a net moment or is an antiferromagnet in 4 of 7, gave moments to 7 of 18 that have no magnetic order, and made weak magnets' moments several times too large. Its competing phases and elements may have used any of our builds. Put on one zero, their energies agreed within 0.13 meV per atom in nine of ten, but about one magnetic run in fifty ended in another state."}, "notes": ["The moments are spins alone, and a site's is that within a sphere whose radius is about 0.4 of its atom's shortest bond.", "The polarisation is averaged over about 0.1 eV."], "caution": "Some of these results are doubtful; see the notes after them.", "structure": {"cell": {"a": 4.233, "c": 15.773}, "sites": [["Ba", "2g", 0, 0, 0.3799], ["Ba", "2h", 0.5, 0.5, 0.1409], ["Mg", "1a", 0, 0, 0], ["Zn", "1d", 0.5, 0.5, 0.5]], "relaxed_in": "r²SCAN", "starting_structure": "a calculated one from the Open Quantum Materials Database"}, "values": {"magnetic_order": "ferrimagnetic", "kind_of_order_is_decided_in_this_method": true, "net_moment_μB_per_formula_unit": 0.02, "magnetisation_T": 0.001, "site_moments_μB": {"Mg": -0.07}, "spin_polarisation_at_fermi_level_percent": 12, "list_of_orders": [{"order": "parallel spins", "energy_meV_per_magnetic_atom": 0}, {"order": "no moments", "energy_meV_per_magnetic_atom": 8.9}]}, "ground_state": {"method": "r²SCAN", "program": "dft", "energy_above_hull_meV_per_atom": 9}, "notes_on_the_results": {"notes": ["By their coarse meshes of k-points, the list's energies can be several meV off.", "The sites' moments are largely cancelled by an opposed spin that is spread over the other atoms and between them. DFT often gives a metal weak moments that the real one lacks, so this one's may not be real.", "This is the lowest state found from two collinear starts. The list's distances and energies, per Mg, are from rougher runs with fewer k-points, on the structure relaxed from parallel spins. With the two compared states relaxed and with the full k-points, the best other state whose large spins aren't parallel lies 11.7 meV per Mg higher."]}}